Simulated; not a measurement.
{"formula": "La5CoGe2", "space_group": "Pbam", "property": "relaxed structure and formation energy", "method": {"name": "r²SCAN", "program": "dft", "known_error": "On magnetic metals in our tests, it missed measured formation enthalpies by 0.08 eV per atom and volumes by 2% on average. Its competing phases and elements may have used any of our builds. Put on one zero, their energies agreed within 0.13 meV per atom in nine of ten, but about one magnetic run in fifty ended in another state."}, "notes": ["A learned potential took the relaxation's first steps, and DFT finished it. No distortion of lower symmetry was looked for, except any that an order of spins or orbitals brings, so the crystal may be unstable against one.", "The hull is built from a list of measured and predicted phases of these elements, in the same method. Most of those were relaxed by a learned potential and then loosely by DFT, which in a few left the potential's cell as it was.", "In our tests the cohesive energies of 22 transition metals missed by 0.4 eV per atom on average, and a compound carries its elements' errors in proportion.", "The states at the Fermi level are averaged over about 0.1 eV.", "A label such as La1 counts that element's sites, in the structure's order.", "The formation energy is relative to double hcp La, ferromagnetic fcc Co (lower in r²SCAN than its usual form) and diamond Ge.", "r²SCAN puts the magnetic metals Cr, Fe and Co too low in energy beside many of their compounds, so one that has been made can seem unstable, most of all where that element is among its competing phases. In our tests, the formation energies of CoSb, Co₂P, Zr₂Co, HfCo₂, FeGe, FeSi and Cr₃Si lay about 0.1 to 0.2 eV per atom above measured ones, but those of Pt's alloys with Cr or Fe (CrPt₃, FePt, FePt₃ and Fe₃Pt) lay about as far below."], "caution": "Some of these results are doubtful; see the notes after them.", "values": {"formation_energy_eV_per_atom": -0.597, "energy_above_hull_meV_per_atom": 8, "cohesive_energy_eV_per_atom": 4.61, "band_gap_eV": 0.0, "states_at_fermi_level_per_eV_per_atom": 0.57, "unenhanced_sommerfeld_coefficient_mJ_per_K2_per_mol_of_atoms": 1.34, "density_g_per_cm3": 6.54, "volume_Å3_per_atom": 28.51, "magnetic_order": "ferrimagnetic", "kind_of_order_is_decided_in_this_method": false, "net_moment_μB_per_formula_unit": 0.05, "dimensions_of_bonding": 3, "is_polar": false, "nearest_neighbours_Å": {"La–Co": 2.53, "La–Ge": 3.18}, "neighbours": {"La1": "4 Ge at 3.18 Å and 8 La (4 at 3.49, 2 at 3.79 and 2 at 3.86 Å)", "La2": "1 Co at 2.53 Å, 4 Ge (2 at 3.33 and 2 at 3.34 Å) and 8 La at 3.79 to 4.00 Å", "La3": "2 Co at 2.98 Å, 3 Ge (1 at 3.23, 1 at 3.36 and 1 at 3.37 Å) and 9 La at 3.49 to 4.00 Å", "Co": "6 La (2 at 2.53 and 4 at 2.98 Å, the nearest two 180° apart) [octahedron, uneven bonds, angles 76 to 104°]", "Ge": "9 La at 3.18 to 3.37 Å"}, "lowest_mixture_of_other_formulas": [{"formula": "La7Ge3", "space_group": "P6_3mc", "share_of_atoms": 0.556, "formation_energy_eV_per_atom": -0.696, "structure_is_from": "Alexandria"}, {"formula": "LaCo", "space_group": "P6_3/mmc", "share_of_atoms": 0.25, "formation_energy_eV_per_atom": -0.07, "structure_is_from": "our own calculations"}, {"formula": "La4Ge3", "space_group": "I-43d", "share_of_atoms": 0.194, "formation_energy_eV_per_atom": -0.974, "structure_is_by_analogy": true}], "energy_above_that_mixture_meV_per_atom": -3}, "structure": {"cell": {"a": 8.142, "b": 11.961, "c": 4.685}, "sites": [["La", "2a", 0, 0, 0], ["La", "4g", 0.1217, 0.3057, 0], ["La", "4h", 0.1998, 0.5714, 0.5], ["Co", "2c", 0, 0.5, 0], ["Ge", "4h", 0.0884, 0.8306, 0.5]], "relaxed_in": "r²SCAN", "before_relaxation": {"source": "a guess, made by putting other elements into a known structure and scaling its cell", "space_group": "Pbam", "cell": {"a": 7.99, "b": 12.234, "c": 4.671}, "sites": [["La", "2a", 0, 0, 0], ["La", "4g", 0.1296, 0.2994, 0], ["La", "4h", 0.1925, 0.5667, 0.5], ["Co", "2c", 0, 0.5, 0], ["Ge", "4h", 0.0835, 0.8294, 0.5]]}}, "notes_on_the_results": {"notes": ["The crystal lies 8 meV per atom above another structure of this formula, one from Alexandria in space group Pnma. That structure has a formation energy of −0.605 eV per atom and 28.4 Å³ per atom, and is listed with 32 atoms in its primitive cell. On its own mesh of k-points, that structure's gap is zero in r²SCAN.", "The magnetic order is undecided, since the lowest states are too close to rank with confidence. DFT often gives a metal weak moments that the real one lacks, so this one's may not be real."]}, "run_times": {"relaxation_and_ground_state": ["The learned potential PET-OMat, first guess at the structure, which DFT may not use (16 atoms): 9 s on 4 vCPUs (AMD EPYC).", "r²SCAN single point, 2 runs (16 atoms): 28 s (72 k-points, light settings) and 2.3 min (30 k-points, spin-polarised) on 4 vCPUs (Intel Xeon).", "r²SCAN single point, 10 runs (spin-polarised): from 29 s (16 atoms, 72 k-points, light settings) to 5.1 min (32 atoms, 96 k-points) on 16 vCPUs, summing to 16 min.", "r²SCAN relaxation (16 atoms, 96 k-points, spin-polarised, 9 steps): 3.0 min on 16 vCPUs (Intel Xeon).", "r²SCAN single point with band energies (16 atoms, 192 k-points, bands at 126 k-points, spin-polarised): 3.0 min on 16 vCPUs (Intel Xeon).", "Together these used 6.1 vCPU-hours."]}}